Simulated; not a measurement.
{"formula": "AgHg4F10", "space_group": "C2/m", "property": "effective masses", "method": {"name": "r²SCAN without spin–orbit coupling or phonons, as the bare bands' conductivity masses, averaged over each edge's carriers at 300 K", "program": "The DFT code and BoltzTraP2 26.3.1"}, "notes": ["A carrier's mass is the harmonic mean over directions.", "The distance to the next band is the least at one k-point, among the states within 0.1 eV of the edge.", "Spin–orbit coupling on its heavy atoms can change the masses markedly.", "The moments are held in their order, which a real crystal may have lost at 300 K. Another order, even of nearly the same energy, can halve or double a heavy mass.", "Values are capped at 50 mₑ. A heavier mass is only rough, and the interpolation's noise can make it far too light.", "The remaining notes are on the crystal's structure and ground state.", "r²SCAN can choose the wrong magnetic order, or give one to a crystal that really has none."], "caution": "Some of these results are doubtful; see the notes after them.", "values": {"electron_mass_mₑ": 6.1, "electron_masses_by_direction_mₑ": {"along b": 3.4, "along c": 5.3, "normal to the bc plane": "over 50"}, "electron_density_of_states_mass_mₑ": 4.6, "effective_density_of_conduction_states_at_300_K_per_cm3": 2.5e+20, "distance_to_the_next_conduction_band_of_its_spin_eV": 0.23, "hole_mass_mₑ": 4.4, "hole_masses_by_direction_mₑ": {"along b": 1.5, "at 2° from c": "over 50", "at 2° from the normal to the bc plane": "over 50"}, "hole_density_of_states_mass_mₑ": 7.2, "effective_density_of_valence_states_at_300_K_per_cm3": 4.9e+20, "distance_to_the_next_valence_band_of_its_spin_eV": 0.28}, "structure": {"cell": {"a": 27.643, "b": 3.952, "c": 3.888, "beta": 96.25}, "sites": [["Ag", "2a", 0, 0, 0], ["Hg", "4i", 0.1995, 0, 0.21], ["Hg", "4i", 0.4015, 0, 0.3581], ["F", "4i", 0.0475, 0, 0.6276], ["F", "4i", 0.1482, 0, 0.6685], ["F", "4i", 0.2496, 0, 0.7496], ["F", "4i", 0.3503, 0, 0.8305], ["F", "4i", 0.4513, 0, 0.8785]], "relaxed_in": "r²SCAN", "starting_structure": "a calculated one from the Alexandria database"}, "ground_state": {"method": "r²SCAN", "program": "dft", "energy_above_hull_meV_per_atom": 17, "magnetic_order": "antiferromagnetic"}, "notes_on_the_results": {"notes": ["Electrons: 3.35 mₑ along b, 5.33 along c and 130 normal to the bc plane, with a harmonic mean of 6.07. Their density-of-states mass, with all bands and valleys, is 4.57 mₑ. At the edge's own wavevector, the next band of its spin lies 1.71 eV higher. Among the states within 0.1 eV of the edge, that vertical distance falls to about 0.23 eV.", "Holes: 1.46 mₑ along b, 2200 at 2° from c and 6000 at 2° from the normal to the bc plane, with a harmonic mean of 4.39. Their density-of-states mass, with all bands and valleys, is 7.21 mₑ. At the edge's own wavevector, the next band of its spin lies 0.34 eV lower. Among the states within 0.1 eV of the edge, that vertical distance falls to about 0.28 eV.", "The gap of these bands, 0.80 eV, is well under HSE06's, 2.55, so their edges may be other states than the real ones, or have other shapes.", "The magnetic cell is twice as large as the crystal's primitive cell. That folds the bands, so the next band can be the same one, brought from another wavevector.", "The remaining notes are on the crystal's structure and ground state.", "The crystal's relaxation began in space group I4/mmm with 15 atoms in the primitive cell, and didn't keep that symmetry.", "Against the structure on which the magnetic orders were first compared, the lowest one's relaxation strains the crystal by up to 1.9% and shifts atoms by up to 0.31 Å.", "Without a U, the gap in r²SCAN of a compound with moments on an open d shell can be several times too narrow."], "on_the_method": {"known_error": "We have no test on magnets or on bands as narrow as its electrons' and holes', whose masses depend strongly on the functional, and whose real carriers often hop as small polarons."}}, "run_times": {"this_property": ["r²SCAN single point with band energies, 8 runs (30 atoms, 96 k-points, spin-polarised): from 13 s (bands at 5 k-points) to 84 s (bands at 160 k-points) on 16 vCPUs, summing to 7.1 min.", "BoltzTraP2, band interpolation and Boltzmann transport (30 atoms, 10 bands, 151 irreducible k-points): 4 s on 4 vCPUs (AMD EPYC).", "Together these used 1.9 vCPU-hours."]}}